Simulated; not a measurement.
{"formula": "LiAg2PS4", "space_group": "I-42m", "property": "self-trapping of a carrier as a small polaron", "of": {"carrier": "hole"}, "method": {"name": "r²SCAN supercell at one k-point, searched from several distortions in PBEsol, with the carrier's self-interaction avoided by taking its energy from an orbital of the distorted, neutral cell and its forces from a run with a twentieth of it", "program": "VASP 6.6.1, with our DFT code for the permittivities", "known_error": "In 34 cases in oxides and halides, of which only three were free holes, it agreed with measurement on whether a carrier traps itself."}, "notes": ["A starting distortion around a single atom was calculated for S and Ag, and for no other element.", "The remaining notes are on the crystal's structure and ground state.", "r²SCAN puts Cu's and Ag's filled d levels too high, so such a compound's gap is typically 0.6 to 1.1 eV too narrow, and can close."], "structure": {"cell": {"a": 5.605, "c": 10.832}, "sites": [["Li", "2a", 0, 0, 0], ["Ag", "4d", 0, 0.5, 0.25], ["P", "2b", 0, 0, 0.5], ["S", "8i", 0.2147, 0.2147, 0.393]], "relaxed_in": "r²SCAN", "starting_structure": "a calculated one from the Open Quantum Materials Database"}, "values": {"trapping_energy_eV": 0.0}, "ground_state": {"method": "r²SCAN", "program": "our DFT code", "energy_above_hull_meV_per_atom": 22, "magnetic_order": "none"}, "notes_on_the_results": {"notes": ["The supercell has 48 atoms, and its images lie 10.4 Å apart. In that cell, at one mean-value k-point, away from Γ, VASP relaxed four starting distortions with PBEsol, in which none bound the hole, and then the likeliest of them with r²SCAN. In r²SCAN, at that k-point, the undistorted cell's highest filled orbital is 58% on S and 42% on Ag, counting only what lies within spheres about the atoms.", "No self-trapped hole was found. From the likeliest starting structure it spread too far to count as localised in both functionals, even when the forces that it exerts on the atoms were artificially increased. So the trapping energy is given as 0. A large polaron, wider than the cell, isn't ruled out."]}, "run_times": {"this_property": ["Our DFT code, r²SCAN single point (8 atoms, 75 k-points): 4 s on 4 vCPUs (AMD EPYC).", "Our DFT code, r²SCAN DFPT Γ-point phonons, permittivity and Born charges with their ground state (8 atoms, 5×5×5 k-mesh, further k-points of its own for the field's response): 17 s on 16 vCPUs (AMD EPYC).", "pydefect, finite-size charge corrections: 3 s on 4 vCPUs (AMD EPYC)."]}}